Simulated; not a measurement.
{"formula": "CaInBr3", "space_group": "Cmcm", "property": "band gap under pressure", "method": {"name": "r²SCAN+rVV10, from cells of slightly less and more volume with the shape and atoms relaxed, at 0 K", "program": "dft", "known_error": "In our tests of r²SCAN on nine mostly stiff crystals without moments, the gap's dE/d ln V was on average 1.0 eV from the measured one and its dE/dP 7 meV per GPa, though a soft crystal's error per GPa can be many times that."}, "notes": ["The remaining notes are on the crystal's structure and ground state.", "The gap of a halide in r²SCAN+rVV10 is typically 25 to 35% too narrow, by our tests."], "values": {"gap_slope_with_pressure_meV_per_GPa": -151, "gap_slope_with_log_volume_eV": 3.49, "least_direct_gap_slope_with_log_volume_eV": 2.9, "hydrostatic_bulk_modulus_GPa": 23.2}, "structure": {"cell": {"a": 4.223, "b": 13.864, "c": 10.828}, "sites": [["Ca", "4a", 0, 0, 0], ["In", "4c", 0, 0.2601, 0.25], ["Br", "4c", 0, 0.9328, 0.25], ["Br", "8f", 0, 0.3626, 0.5469]], "relaxed_in": "r²SCAN+rVV10", "starting_structure": "a calculated one from the Materials Project"}, "ground_state": {"method": "r²SCAN+rVV10", "program": "dft", "energy_above_hull_meV_per_atom": 0, "band_gap_eV": 3.28, "magnetic_order": "none"}, "notes_on_the_results": {"notes": ["With 2% less and more volume (steps of 0.02 in ln V), and the shape and atoms relaxed, the pressure changes by +0.50 and −0.43 GPa, which is a bulk modulus of 23.2 GPa. Each 1% of volume changes a by 0.24%, b by 0.54% and c by 0.22%.", "The r²SCAN+rVV10 gap changes by −71 meV when squeezed and by +69 meV when stretched, so dE/d ln V is 3.49 eV and dE/dP is −151.0 meV per GPa.", "The least direct gap changes by −59 meV when squeezed and by +57 meV when stretched, so its dE/d ln V is 2.90 eV and its dE/dP is −125.5 meV per GPa.", "The remaining notes are on the crystal's structure and ground state.", "An estimate puts this formula's other structure higher. It rests on a stored DFT result in the DFT code's r²SCAN, shifted by a fit to the scale of the DFT code's r²SCAN+rVV10. Only the shift depends on a structure that a learned potential relaxed."]}, "run_times": {"this_property": ["r²SCAN+rVV10 relaxation in a fixed cell, 8 runs (10 atoms, 144 k-points): from 9 s (1 step) to 18 s (4 steps) on 16 vCPUs (AMD EPYC), summing to 1.8 min.", "r²SCAN+rVV10 single point with band energies (10 atoms, 48 k-points, bands at 31 k-points): 13 s on 4 vCPUs (AMD EPYC).", "r²SCAN+rVV10 single point with band energies, 2 runs (10 atoms, 48 k-points, bands at 54 k-points): 7 to 8 s each on 16 vCPUs (AMD EPYC).", "Together these used 34 vCPU-minutes."]}}